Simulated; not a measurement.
{"formula": "Ba2GeTe2Se2", "space_group": "P2_1/m", "property": "point defect", "of": {"defect": "La on Ba's site", "site": ["Ba", "2e", 0.219, 0.25, 0.0546]}, "method": {"name": "HSE06 supercell at one k-point, with the atoms held where r²SCAN+rVV10 left them after a search in PBEsol, and corrected for its size", "program": "VASP 6.6.1, with our DFT code for the band gap and the permittivities, and pydefect 0.10.1 for the correction"}, "notes": ["Charges from +1 to −1 were calculated, in a supercell of 56 atoms whose images lie 12.3 Å apart. There, at one mean-value k-point, away from Γ, VASP relaxed twelve defect structures with PBEsol, and then, with r²SCAN+rVV10, the best at each charge that the defect held. A relaxation stops, often at its first step in the second functional, once it is predicted to gain under 4 meV more in the first or 8 meV in the second, and that gain is counted. One that runs out of steps may have up to 50 meV left. The size correction (after Kumagai and Oba) uses a static permittivity of 11.3 to 14.1 by axis. Of two sites it is on the one that is lowest at a charge of +1, by 0.19 eV in PBEsol. Its other charges were started only there, and on another site its levels may differ.", "Where La has a partly filled d or f shell, its levels are less sure, since its structures and spins come from semilocal functionals, and a hybrid too can misplace such a shell.", "This La has its usual valence at a charge of +1, so at −1 the last electrons may be trapped on the host's atoms beside it. Only the nearest neighbours are listed, so longer bonds may be left out.", "The remaining notes are on the crystal's structure and ground state.", "Without spin–orbit coupling, a narrow gap in r²SCAN+rVV10 of a compound of Sb, Te, Hg or Tl can be too wide as well as too narrow.", "With spin–orbit coupling a gap in r²SCAN+rVV10 is usually too narrow, so it needn't be nearer the real one than the gap without."], "caution": "Some of these results are doubtful; see the notes after them.", "structure": {"cell": {"a": 7.429, "b": 7.211, "c": 9.296, "beta": 108.36}, "sites": [["Ba", "2e", 0.219, 0.25, 0.0546], ["Ba", "2e", 0.2292, 0.25, 0.5568], ["Ge", "2e", 0.7856, 0.25, 0.1989], ["Te", "2e", 0.6062, 0.25, 0.3955], ["Te", "2e", 0.6144, 0.25, 0.9112], ["Se", "4f", 0.0039, 0.0041, 0.7458]], "relaxed_in": "r²SCAN+rVV10", "starting_structure": "a calculated one from the Materials Project"}, "values": {"host_band_gap_eV": 1.55, "stable_charges": null, "transition_levels": null}, "ground_state": {"method": "r²SCAN+rVV10", "program": "our DFT code", "energy_above_hull_meV_per_atom": 0, "magnetic_order": "none"}, "notes_on_the_results": {"notes": ["VASP then ran HSE06 on two of the defect's structures and on the perfect cell, with the atoms held. Those are the states that were stable in r²SCAN or might become so, with any other spin that lay lowest in PBEsol but that neither of the two could hold, and the hybrid hasn't tested any other charge. The valence-band top is the perfect cell's highest level, moved by r²SCAN's step from its k-point to the true top, and the gap of 1.6 eV is HSE06's by our DFT code. These values leave out spin–orbit coupling, which narrows the ground state's gap by 0.11 eV.", "A charge of −1 isn't counted, since its last carriers are probably the band's own, which only so small a cell holds near the defect.", "As the Fermi level rises through the gap, the defect's charge seems to go from +1 to −1. (+1/−1) isn't settled: at a charge of 0, the search for a trapped electron found only one that has at most a quarter of its orbital on any one atom, and whose depth this method can't give. Such a carrier can still be a small polaron that one atom shares with its neighbours. By r²SCAN or r²SCAN+rVV10, with the self-interaction taken out, most that we examined had over two thirds of their orbital on seven atoms. Whatever that state's energy, the charges +1 and −1 cross 1.35 eV above the valence-band top and 0.20 eV below the conduction-band bottom, so the donor level is at least that deep. The charge of −1 may not be stable at all, since the state at a charge of 0 may lie lower.", "Counting from the valence-band top, the study from r²SCAN+rVV10's energies, in the same gap, has (+1/−1) unsettled at 1.38 eV. Not all of that study's levels are settled.", "At a charge of +1, it has 4 Se at 3.16 to 3.19 Å, 4 Te at 3.39 to 3.63 Å and 2 Ge at 3.77 to 4.00 Å, where Ba had 4 Se at 3.32 to 3.39 Å, 4 Te at 3.55 to 3.79 Å and 2 Ge at 3.86 to 4.00 Å. At a charge of −1, it has 4 Se at 3.09 to 3.21 Å, 4 Te at 3.40 to 3.65 Å and 2 Ge at 3.79 to 3.95 Å, where Ba had 4 Se at 3.32 to 3.39 Å, 4 Te at 3.55 to 3.79 Å and 2 Ge at 3.86 to 4.00 Å."], "on_the_method": {"known_error": "Twenty donors' levels were 0.13 eV from measured ones on average, but the eight deeper than 0.1 eV were 0.3 off and the worst 1.2."}}, "run_times": {"this_property": ["Our DFT code, r²SCAN single point (14 atoms, 24 k-points): 16 s on 4 vCPUs (AMD EPYC).", "Our DFT code, r²SCAN single point (14 atoms, 90 k-points): 15 s on 16 vCPUs (AMD EPYC).", "Our DFT code, r²SCAN single point with band energies (14 atoms, 24 k-points, bands at 75 k-points): 16 s on 16 vCPUs (AMD EPYC).", "Our DFT code, r²SCAN single point with band energies (14 atoms, 24 k-points, bands at 22 k-points): 26 s on 4 vCPUs (AMD EPYC).", "Our DFT code, HSE06 single point with band energies (14 atoms, 36 k-points, bands at 3 k-points): 3.2 min on 32 vCPUs (AMD EPYC).", "Our DFT code, r²SCAN single point with band energies (14 atoms, 40 k-points, bands at 4 k-points): 19 s on 4 vCPUs (AMD EPYC).", "Our DFT code, r²SCAN DFPT Γ-point phonons, permittivity and Born charges with their ground state (14 atoms, 60 k-points, further k-points of its own for the field's response): 3.7 min on 16 vCPUs (AMD EPYC).", "pydefect, finite-size charge corrections, 20 runs: 2 to 4 s each on 4 vCPUs, summing to 53 s.", "Its runs, timed or not, include those on the perfect crystal, and the semilocal search for the defect's structures."]}}